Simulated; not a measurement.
{"property": "capture of carriers at a defect's level", "host": "cuprite Cu₂O", "formula": "Cu2O", "space_group": "Pn-3m", "defect": "an interstitial H", "symbol": "H_i", "level": "(+1/0)", "method": "Every value is calculated by DFT, and not measured, in our plane-wave PAW DFT code. Each is under its method's name: the screened hybrid HSE06; DD-r²SCAN, which is r²SCAN with a share of 1/ε∞ = 0.156 of unscreened exact exchange; the middle-range hybrid HISS; or plain r²SCAN, whose gap is too narrow. The cell has 120 sites, on r²SCAN's lattice, with one mean-value k-point and smooth cutoffs centred on 510 eV (HSE06 and HISS) and 540 eV (DD-r²SCAN and r²SCAN). Each charge's start came from a search of many sites, shapes and spins in r²SCAN and HSE06, on an earlier build. HSE06 relaxed those starts. To find two states that a downhill path joins, one charge's structure is then given the other charge and relaxed. Each method relaxed both states at those spins, and followed each along the line through the minima, with closed shells kept unpolarised. Lower electronic states were searched for at both minima's structures, and not at the other points. The points take a looser SCF tolerance than the default, which moved a test's energy by under 0.2 meV. Where the carrier leaves its orbital on the defect, the difference of the two curves is extended as a straight line. Levels have Kumagai and Oba's correction (Phys. Rev. B 89, 195205), and count from that method's own band edges. The ions beyond the cell are added, as a second vibration that a point charge displaces, to the relaxation energies, Huang–Rhys factors, light, barriers and cross-sections. Cross-sections follow Alkauskas, Yan and Van de Walle (Phys. Rev. B 90, 075202), on each method's anharmonic curves. All take HSE06's electron–phonon coupling with the bands within 26 meV of the edge, uncorrected for the cell's charge, and a point charge's Sommerfeld factor at HSE06's harmonic mean mass. That analysis is by our own code. There is no spin–orbit coupling, dispersion term, vibrational entropy or narrowing of the gap by vibrations.", "lab_check": {"result": "This kind missed most of the marks that were set before it was compared with measurements. Only its levels passed. The figures are HSE06's, mostly for Si, Ge and GaN, and no gate oxide or silicon nitride was checked.", "levels": "Passed in HSE06 and DD-r²SCAN, and missed in the other two. 55 of 57 were found, and missed by 0.13 eV on average (10% of the gap), and by up to 0.67. DD-r²SCAN's missed by 0.13, HISS's by 0.18 and r²SCAN's by 0.28. Differences within a host missed by 0.14 eV, which is 90% of their mean size, though those over 0.2 eV had the right sign in 93% of pairs. The only three in oxides (Ga₂O₃ and ZnO) were all about 0.4 eV too shallow (34 to 71% of their depth). HSE06's gaps of GaN and AlN are 8% too narrow, and the other hybrids' 5 to 16% too wide. Oxides' gaps may be further off.", "relaxation_energies": "Missed. 20 were too large by 0.17 eV on average (53% of the measured mean), as an offset and not a factor, and the other hybrids' were larger still. In GaN about 0.07 eV of that comes from how the measured ones are defined. Changes within a host were good to 28%, and those over 0.1 eV had the right sign in 96% of pairs. Ten phonon energies were 37% too low, largely as they leave out the ions beyond the cell.", "light": "Missed. All 16 energies were too low, by 0.45 eV on average (17%; DD-r²SCAN's missed by 12% and HISS's by 11%) and by up to 1.3 in ZnO, though changes over 0.2 eV within a host all had the right sign. Ten widths in GaN were within 11% on average, but their order was unreliable.", "cross_sections": "Missed badly. 30 of 44 got a value. The 16 that release under three times their relaxation energy were off by a median factor of 10, and by up to 10⁵. The other 14 were off by a median factor of about 6,000, and by up to 10¹⁰ or more, nearly all too low, as were all 7 at attractive centres.", "barriers": "Missed. The cross-sections' own had a value for only 11, which missed by 0.02 eV on average, or as much as their size. Of the 16 classical barriers on the curves, 8 were under 0.1 eV, and the rest were 0.12 to 2.3 eV. So a high barrier or a small cross-section here doesn't show that the real capture is slow."}, "known_error": "A random sample, of 69 levels of 25 defects, was repeated in HSE06 in a cell about twice as large, at one k-point. In gaps over 2 eV the levels moved by 0.3% of the gap on average, the relaxation energies by 1.5% of their mean and the barriers by 5% of theirs. In narrower gaps those were 1.3%, 7% and 27%, the last mostly in a few cases. Cross-sections typically moved under twofold, but at worst by over 10⁵ (in Ge). By the later, fuller set of those repeats, about one in nine distances between the minima, and one in seven Huang–Rhys factors, moved by 10% or more. Searching 26 crossings in all coordinates changed their barriers by about 20% of their mean, and lowered 5 by over 0.1 eV. In a small cell, VASP's HSE06 repeated 172 sums of the two relaxation energies to 0.3% of their mean in the wider gaps, and to 0.5% in the narrower. In one more it ended in another electronic state, and was 55% higher. A barrier that rests on an extended curve is rough. Searching 61 defects again, with three times the random moves, found a lower state at 7 of their 183 stable charges (4%).", "definitions": "Q is the mass-weighted distance along the straight line from the higher charge's minimum (x = 0) to the lower's (x = 1). A charge's relaxation energy is its energy at the other's structure above its own minimum. Its phonon energy is from the cell's curvature along Q about that minimum, and its Huang–Rhys factor counts the phonons in its relaxation. A barrier on the curves is the least classical energy at which the two states meet, with the carrier at its band's edge. Tunnelling or a crossing off the line can make a real activation energy far lower, and a repulsive centre's field adds to it. Marcus's is (released − λ)²/4λ, for the mean relaxation energy λ, where the two are within twofold. A capture is inverted if it releases more than the final charge's relaxation energy. Light's energies are vertical ones, between the level and that band's edge. They're given where they lie in the gap and both charges keep the carrier on the defect, and don't show that it glows. A width is at half height, for a Gaussian. It takes one vibration along the line for all those in the cell, and so is narrower than they would give wherever soft and stiff ones both take part. A cross-section is for direct capture by many phonons alone, into one final structure, and is the coefficient over √(3kT/m), with the density-of-states mass. It leaves out capture through excited or hydrogen-like states, other vibrations, Auger capture and light, so a real one can be far larger. The carrier is taken to be in its band, though many oxides trap holes by themselves. A host's atom between the sites, with an empty site beside it, has sometimes just swung aside by about 1 Å, with its bonds whole. A small v is a vacancy.", "notes_with_values_in_HSE06_unless_they_name_another_method": ["Some of these results are doubtful; see the notes after them."], "band_gap_eV": {"HSE06": 2.03, "DD-r²SCAN": 2.14, "HISS": 2.86, "r²SCAN": 0.79}, "level_above_valence_band_eV": {"HSE06": 0.36, "DD-r²SCAN": 0.43, "HISS": 0.52, "r²SCAN": 0.07}, "distance_between_the_minima_u½Å": {"HSE06": 1.64, "DD-r²SCAN": 1.56, "HISS": 1.45, "r²SCAN": 1.41}, "longest_move_of_an_atom_Å": {"HSE06": 0.06, "DD-r²SCAN": 0.06, "HISS": 0.26, "r²SCAN": 0.05}, "part_of_each_relaxation_energy_from_ions_beyond_the_cell_eV": 0.03, "states": [{"charge": 1, "net_spin_μB": 0, "structure_in_HSE06": "One H lies between the sites, with 4 Cu at 1.79 to 1.80 Å.", "relaxation_energy_eV": {"HSE06": 0.13, "DD-r²SCAN": 0.11, "HISS": 0.14, "r²SCAN": 0.08}, "phonon_energy_meV": {"HSE06": 17, "DD-r²SCAN": 17, "HISS": 22, "r²SCAN": 14}, "Huang_Rhys_factor": {"HSE06": 5.7, "DD-r²SCAN": 5.2, "HISS": 5.2, "r²SCAN": 3.6}}, {"charge": 0, "net_spin_μB": 1, "structure_in_HSE06": "One H lies between the sites, with 4 Cu at 1.81 to 1.82 Å.", "relaxation_energy_eV": {"HSE06": 0.13, "DD-r²SCAN": 0.12, "HISS": 0.17, "r²SCAN": 0.08}, "phonon_energy_meV": {"HSE06": 17, "DD-r²SCAN": 17, "HISS": 23, "r²SCAN": 13}, "Huang_Rhys_factor": {"HSE06": 6.1, "DD-r²SCAN": 5.5, "HISS": 6.3, "r²SCAN": 3.7}}], "electron_capture": {"reaction": "H_i(+1) + e⁻ → H_i(0)", "centre": "attractive", "energy_released_eV": {"HSE06": 1.68, "DD-r²SCAN": 1.71, "HISS": 2.34, "r²SCAN": 0.72}, "barrier_rests_on_an_extended_curve_in": "HISS and r²SCAN", "barrier_on_the_curves_eV": {"HSE06": "over 2.5", "DD-r²SCAN": "over 2.5", "HISS": "over 2.5"}, "Marcus's_barrier_eV": {"HSE06": "over 2.5", "DD-r²SCAN": "over 2.5", "HISS": "over 2.5", "r²SCAN": 1.35}, "emitted_light_eV": {"HSE06": 1.55, "DD-r²SCAN": 1.59, "HISS": 2.17, "r²SCAN": 0.64}, "its_width_at_0_K_eV": {"HSE06": 0.15, "DD-r²SCAN": 0.15, "HISS": 0.18, "r²SCAN": 0.13}, "absorbed_light_that_frees_the_carrier_eV": {"HSE06": 1.8, "DD-r²SCAN": 1.82, "HISS": 2.47}, "doubts_on_the_cross_section": "In HSE06 the capture releases over three times its relaxation energy, where one vibration gives far too little, and other routes usually take over. An attractive centre often captures much faster through its hydrogen-like states.", "direct_multiphonon_cross_section_at_300_K_cm²": {"HSE06": "under 1e-24", "DD-r²SCAN": "under 1e-24", "r²SCAN": 8.7e-22}, "in_HSE06": {"coupling_eV_per_u½Å": 0.0053, "coupling_taken_at": "H_i(0)", "Sommerfeld_factor_at_300_K": 21.0}}, "hole_capture": {"reaction": "H_i(0) + h⁺ → H_i(+1)", "centre": "neutral", "energy_released_eV": {"HSE06": 0.36, "DD-r²SCAN": 0.43, "HISS": 0.52, "r²SCAN": 0.07}, "barrier_on_the_curves_eV": {"r²SCAN": 0.0}, "Marcus's_barrier_eV": {"HSE06": 0.1, "DD-r²SCAN": 0.22, "HISS": 0.22, "r²SCAN": 0.0}, "emitted_light_eV": {"HSE06": 0.23, "DD-r²SCAN": 0.32, "HISS": 0.38}, "its_width_at_0_K_eV": {"HSE06": 0.15, "DD-r²SCAN": 0.14, "HISS": 0.15}, "absorbed_light_that_frees_the_carrier_eV": {"HSE06": 0.48, "DD-r²SCAN": 0.55, "HISS": 0.69, "r²SCAN": 0.15}, "doubts_on_the_cross_section": "The coupling along the line is very weak, as it is where symmetry forbids it, so other vibrations, or a band just past the edge, may carry the capture. With the coupling at H_i(0) instead, HSE06 gives 1.1e-19 cm².", "direct_multiphonon_cross_section_at_300_K_cm²": {"HSE06": 1.4e-18, "DD-r²SCAN": 1.3e-19, "r²SCAN": 1.6e-17}, "its_range_among_the_hybrids_in_decades": 1.0, "in_HSE06": {"coupling_eV_per_u½Å": 0.0008, "coupling_taken_at": "H_i(+1)", "Sommerfeld_factor_at_300_K": 1.0, "coefficient_at_300_K_cm³_per_s": 1.2e-11, "cross_section_cm²": {"150 K": 8.4e-19, "450 K": 2.2e-18}, "its_activation_energy_near_300_K_eV": 0.03}}, "agreement_between_methods": {"the_level_lies": {"in the gap's lower half": "HSE06, DD-r²SCAN, HISS and r²SCAN"}, "the_lower_barrier_on_the_curves_is": {"the hole's": "HSE06, DD-r²SCAN, HISS and r²SCAN"}, "the_electron's_capture_is": {"inverted": "HSE06, DD-r²SCAN, HISS and r²SCAN"}, "the_hole's_capture_is": {"inverted": "HSE06, DD-r²SCAN and HISS", "not inverted": "r²SCAN"}, "range_of_λ_among_the_hybrids_as_percent_of_its_mean": 28}, "atoms_in_HSE06": {"orbital_that_takes_the_carrier": "By Löwdin's projections at x = 0.5 and one k-point, which can make like atoms differ, it has 21% on H1 (mostly s), 11% on Cu1 (mostly d), 11% on Cu2 (mostly d), 10% on Cu3 (mostly d), 10% on Cu4 (mostly d) and 6% on O1 (mostly p), and 7% on the half of the atoms that is furthest from the defect.", "bonds_and_near_distances_that_change_most_Å_from_+1_to_0": ["Cu2–O2 1.843 → 1.881", "O1–Cu1 1.843 → 1.881", "Cu3–O2 1.845 → 1.882", "O1–Cu4 1.846 → 1.882", "Cu2–O4 1.847 → 1.876", "Cu1–O3 1.847 → 1.876"], "columns": "atom | place at x = 0, in Å from the defect's middle | move to x = 1, in Å | moments at x = 0 and 1, in μB | Bader charges likewise", "nearest_atoms": ["H1 | 0.00 0.00 0.00 | 0.00 0.00 0.00 | 0.00 0.10 | -0.14 -0.28", "Cu1 | -0.97 1.14 0.99 | -0.01 0.01 0.01 | 0.00 0.18 | 0.70 0.65", "Cu2 | -0.97 -1.14 -0.99 | -0.01 -0.01 -0.01 | 0.00 0.18 | 0.70 0.65", "Cu3 | 1.00 -1.13 0.98 | 0.01 -0.02 0.01 | 0.00 0.17 | 0.69 0.64", "Cu4 | 1.00 1.13 -0.98 | 0.01 0.02 -0.01 | 0.00 0.17 | 0.69 0.64", "O1 | 0.01 2.34 0.00 | 0.00 0.06 0.00 | 0.00 0.06 | -1.13 -1.16", "O2 | 0.01 -2.34 -0.01 | 0.00 -0.06 0.00 | 0.00 0.06 | -1.13 -1.16", "O3 | -2.02 0.02 2.02 | -0.03 0.03 0.04 | 0.00 0.01 | -1.16 -1.16", "O4 | -2.02 -0.02 -2.02 | -0.03 -0.03 -0.04 | 0.00 0.01 | -1.16 -1.16"]}, "curves_in_HSE06": {"columns": "x | Q in u½Å | the cell's energy in eV above its own minimum, of H_i(+1) | of H_i(0). Brackets mark a point that the curve leaves out, as one charge's electrons are changing their state there or before it, and a dash one that wasn't obtained.", "points": ["-4.69 | -7.68 | 2.620 | 3.682", "-3.54 | -5.81 | 1.419 | 2.245", "-2.40 | -3.94 | 0.619 | 1.204", "-1.21 | -1.98 | 0.149 | 0.485", "0.00 | 0.00 | 0.000 | 0.095", "0.25 | 0.41 | 0.006 | 0.053", "0.50 | 0.82 | 0.023 | 0.023", "0.75 | 1.23 | 0.052 | 0.006", "1.00 | 1.64 | 0.091 | 0.000", "2.22 | 3.64 | 0.425 | 0.131", "3.64 | 5.96 | 1.066 | 0.579", "5.18 | 8.48 | 2.013 | 1.378", "6.87 | 11.25 | (3.305) | 2.577"]}, "host_crystal": {"primitive_cell_Å": ["4.2470 0.0000 0.0000", "0.0000 4.2470 0.0000", "0.0000 0.0000 4.2470"], "supercell_matrix": [[-2, 1, 2], [2, -2, 1], [2, 1, 2]], "nearest_image_Å": 12.7, "means_over_directions_in_HSE06": {"optical_permittivity": 6.43, "static_permittivity": 7.32, "mean_longitudinal_optical_phonon_meV": 73}, "masses_of_one_band_and_valley_in_HSE06": {"electron": {"density_of_states": 0.86, "harmonic_mean": 0.86}, "hole": {"density_of_states": 1.9, "harmonic_mean": 0.49}}}, "notes_on_the_results": {"notes_with_values_in_HSE06_unless_they_name_another_method": ["This H_i(+1) lies 0.30 eV above the lowest that was found at that charge, and so is metastable. The level between the two charges' lowest states is at 0.65 eV from the valence band's edge.", "In HISS an atom ended over 0.25 Å from its start, so the values are for another structure than HSE06's."]}, "run_times": ["HSE06 relaxation and search for lower electronic states in our DFT code, 4 runs (121 atoms): 26 to 97 s each on one H100.", "HSE06 in our DFT code: both charges' relaxations, the points of both curves, and the searches for lower electronic states (121 atoms): 313 s on one H100.", "HSE06 relaxation of the perfect supercell, and band edges in the primitive cell, in our DFT code (120 atoms): 11 s on one H100.", "HSE06 electron–phonon couplings with the band edges in our DFT code (121 atoms): 143 s on one H100.", "DD-r²SCAN in our DFT code: both charges' relaxations, the points of both curves, and the searches for lower electronic states (121 atoms): 491 s on one H100.", "DD-r²SCAN relaxation of the perfect supercell, and band edges in the primitive cell, in our DFT code (120 atoms): 13 s on one H100.", "HISS in our DFT code: both charges' relaxations, the points of both curves, and the searches for lower electronic states (121 atoms): 384 s on one H100.", "HISS relaxation of the perfect supercell, and band edges in the primitive cell, in our DFT code (120 atoms): 23 s on one H100.", "r²SCAN in our DFT code: both charges' relaxations, the points of both curves, and the searches for lower electronic states (121 atoms): 1,005 s on 32 vCPUs (AMD EPYC 9755).", "r²SCAN relaxation of the perfect supercell, and band edges in the primitive cell, in our DFT code (120 atoms): 19 s on 32 vCPUs (AMD EPYC)."]}